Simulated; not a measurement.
{"material": "MnCu₂Al on Si(001)", "family": "metallic compounds on silicon and germanium", "design": {"semiconductor": "Si", "face": "(001)", "contact": "MnCu2Al"}, "method": "Our DFT code. The contact is strained by up to 7% to fit the semiconductor's face, in up to eight orientations. For each, the learned potential PET-MAD searches where the two crystals end and how their outer atoms lie. Cells are ranked by its interface energy plus its energy for straining 1 nm of the contact. The lowest four, of those within 0.4 J/m² of the lowest, are relaxed in r²SCAN with PAW at 480 eV. Each alternates semiconductor and contact, with no vacuum and two interfaces, which are searched separately. Unless the face is polar, its barrier is the mean of the two. The electrostatic potential in the semiconductor's middle places the bulk's HSE06 band edges against r²SCAN's Fermi level, and the result is the mean over the cells. A cell's k-mesh is shifted to leave out the zone's centre and its other high-symmetry points, so that r²SCAN's narrow gap holds the Fermi level back less. VASP supplied the edges' small steps from the k-mesh to the true extrema, and the valence edge's rise by spin–orbit coupling.", "check_against_measurements": {"summary": "This method failed its comparison with measurements on such contacts. Against published barriers of 12 compound contacts on Si and Ge, half of them sputtered nitrides and most with one reading, it was 0.30 eV off (root mean square). The difference between two contacts was 0.36 eV off, which is worse than the 0.26 eV of predicting none, and had the right sign in only 7 of 18 pairs that differ by 0.2 eV or more. Three of the nitrides, including the worst miss, had an amorphous layer at the interface, which the calculation lacks, but it fails without them too. SiGe and interface energies are unchecked. So these values are this method's, and aren't known to be a real contact's.", "properties": {}}, "no_result": "1 of its 1 cells gave no result, as their electrons didn't reach self-consistency, their distances or energies were impossible, or their runs were lost.", "run_times": ["structure search with the learned potential PET-MAD, 2 runs (174 to 203 atoms): 580 to 1,332 s each on 16 vCPUs (AMD EPYC, Intel Xeon)."]}